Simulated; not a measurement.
{"material": "amorphous SiO₂/largely crystalline HfO₂ with an oxide layer of 50% Be and 50% Zr", "family": "dipole layers between amorphous silica and largely crystalline hafnia", "design": {"dopant": "Zr", "codopant": "Be", "share": 50}, "added_cations_1e14_per_cm2": {"Be": 3.63, "Zr": 3.63}, "method": "Learned potentials made this structure. NEP89 quenched the two films, and PET-MAD relaxed them, and then, with every mass set to 25 u, melted the middle of the stack at 5000 K, held it at 3200 K for 4.5 ps, cooled it to 1400 K in 9 ps and then to 100 K, and relaxed it. r²SCAN at 500 eV (PAW, Γ point, dipole correction) then relaxed it for up to 12 steps, towards 0.12 eV/Å. Atoms tagged 0 stayed where the potentials put them, and those tagged 2 moved as one body. The undoped stacks' and crystalline oxides' values were calculated beforehand in the DFT code, with the same PAW files. A threshold shift is the vacuum step of a blank, which is the same stack with a layer of HfO₂, less this stack's.", "check_against_measurements": "This method missed its check: for six elements, differences between mean shifts were 0.32 V off, where 0.25 was allowed and predicting no change gives 0.44. That supports a large change's direction, and not its size. The other quantities are unchecked. No measured shift was compared for Be. No measured shift was compared for Zr.", "limits": "There is no silicon channel, gate metal or fixed charge, and the layer was put at the interface by hand. The potentials have no explicit long-range electrostatics. PET-MAD's energies favour large dipoles more than r²SCAN's do, so it probably exaggerates differences between layers. The slab's free faces can set its gap. The melt's height is fixed by an assumed volume for each oxide, which the added thickness mostly repeats.", "note": "This is one small glass. Its step scatters from glass to glass by 0.6 to 1.2 V, depending on the layer, so only the mean of many is a prediction. A state's shares are as the DFT code divides it among the atoms, and another division would give other shares.", "zero_of_the_shifts": "The blank only adds HfO₂ to HfO₂, which should shift nothing, yet its vacuum step lies 0.26 ± 0.05 V from that of the stack with no layer, for an unknown cause. So the zero of these shifts is unsure by about that much, and those from the blank were mostly more negative than the measured ones.", "threshold_shift_of_all_cells_V": {"mean": 0.034, "standard_error": 0.067, "cells": 128, "mean_from_the_stack_with_no_layer": 0.299}, "r2SCAN": {"vacuum_step_hafnia_less_silica_eV": -1.152, "slab_gap_eV": 4.024, "highest_filled_state_shares": {"O": 0.95, "Si": 0.0, "Hf": 0.04, "Zr": 0.01, "Be": 0.0}, "lowest_empty_state_shares": {"O": 0.37, "Si": 0.01, "Hf": 0.06, "Zr": 0.55, "Be": 0.01}, "threshold_shift_V": 0.236, "largest_force_left_eV_per_angstrom": 0.077, "dopants": {"Be": {"effective_coordination_number": 3.47, "oxygen_bond_angstrom": 1.6, "share_of_its_oxygens_on_Si": 0.4, "share_of_its_oxygens_on_Hf": 0.4}, "Zr": {"effective_coordination_number": 5.28, "oxygen_bond_angstrom": 2.09, "share_of_its_oxygens_on_Si": 0.5, "share_of_its_oxygens_on_Hf": 0.4}}, "Si_O_Si_bridges": 42, "oxygens_on_one_Si": 12, "O_O_bonds": 0}, "structure_from_the_learned_potentials": {"cell_angstrom": [10.5, 10.5, 29.0], "elements": "O O O O O O O O O O Si O O Si O Si O Si Si Si O O Si O Si Si O O O O O O O O O Si Si Si Si O O O O Si Si Si Si O O O O O O Si O Si Si Si O Si Si O O O Si O O O O O O O O O Hf O O Hf O O O O Hf Hf O Hf Hf O O O O O O O Hf Hf Hf O O O Hf O O O O Hf O O O O O Hf Hf O O O O Hf O O O Hf Hf O O Hf Hf O O O Hf O Hf O O Hf Hf O Hf O Hf O O O Zr Be O Zr O O Be O O O Be O O O O O Zr O Zr Be", "tags": "11111101011001100110110011000111111010000000110010101101010001010100000021221212222211112112111112211221111222121222221121212211222221111121221111111111111111111111", "positions_angstrom": [[1.74, 6.22, 12.262], [2.942, 8.446, 13.053], [9.122, 10.076, 11.038], [0.824, 0.813, 10.62], [9.815, 3.394, 10.317], [8.137, 8.08, 12.381], [4.453, 9.65, 7.092], [9.341, 2.248, 13.859], [8.537, 1.467, 6.643], [9.759, 5.813, 11.456], [3.179, 6.922, 12.582], [7.376, 3.233, 5.33], [0.946, 4.693, 7.332], [5.429, 6.118, 14.359], [5.638, 0.123, 10.902], [6.876, 3.673, 9.253], [5.668, 2.308, 6.855], [7.166, 4.216, 15.788], [0.659, 2.47, 10.558], [7.638, 4.477, 6.371], [7.589, 4.673, 10.313], [6.968, 2.114, 9.737], [7.037, 1.801, 6.115], [3.736, 7.984, 9.151], [0.225, 6.725, 12.369], [10.256, 10.286, 9.897], [4.227, 7.091, 6.744], [0.634, 2.072, 6.923], [2.06, 8.692, 7.225], [0.957, 0.758, 13.877], [3.894, 6.135, 13.847], [4.062, 6.576, 11.22], [9.549, 4.29, 17.7], [0.867, 3.286, 14.825], [0.154, 8.34, 12.106], [10.15, 5.696, 7.356], [6.559, 7.887, 12.286], [1.544, 3.213, 7.661], [5.978, 0.838, 9.502], [6.539, 0.26, 5.738], [0.088, 8.867, 9.057], [5.784, 6.479, 8.72], [7.687, 3.846, 7.869], [4.573, 2.698, 7.981], [5.484, 0.139, 12.512], [4.911, 7.181, 9.956], [0.469, 8.68, 7.475], [9.09, 5.178, 6.23], [6.128, 7.919, 10.734], [5.279, 3.87, 8.896], [4.053, 0.525, 13.12], [10.352, 9.984, 6.7], [1.013, 2.822, 12.128], [0.446, 2.317, 13.571], [9.738, 0.863, 8.83], [9.287, 9.185, 12.377], [5.798, 6.813, 7.113], [9.214, 4.908, 10.229], [4.536, 1.378, 8.937], [9.944, 0.983, 7.23], [3.575, 8.362, 7.562], [5.809, 9.108, 13.069], [6.461, 5.6, 6.284], [4.766, 2.148, 17.943], [6.073, 9.755, 6.955], [6.316, 6.5, 13.058], [9.519, 5.755, 8.849], [6.605, 8.215, 6.803], [3.15, 3.108, 7.32], [6.627, 10.364, 8.37], [1.504, 2.949, 9.249], [10.481, 7.232, 6.958], [4.7, 1.216, 21.853], [5.902, 4.664, 14.894], [1.198, 7.937, 23.242], [1.195, 9.191, 21.659], [4.701, 7.613, 17.933], [6.447, 5.352, 22.142], [8.275, 2.056, 18.001], [1.2, 6.465, 21.854], [6.446, 3.977, 23.612], [8.194, 9.193, 21.659], [9.948, 5.354, 22.142], [4.7, 2.685, 23.244], [8.613, 4.722, 15.181], [1.063, 3.647, 19.451], [9.901, 0.853, 18.325], [9.693, 0.847, 16.052], [8.197, 6.468, 21.852], [8.183, 6.997, 18.246], [4.71, 10.155, 17.927], [1.201, 3.939, 21.662], [2.995, 7.772, 19.906], [6.29, 10.416, 19.99], [2.992, 6.302, 18.507], [1.324, 8.964, 19.567], [2.921, 1.134, 17.86], [2.95, 1.538, 23.67], [2.947, 3.978, 23.62], [2.816, 2.598, 19.427], [8.301, 3.66, 19.387], [9.943, 1.539, 23.669], [2.95, 6.789, 23.67], [6.515, 5.091, 19.956], [7.452, 2.626, 15.696], [6.298, 6.261, 18.359], [1.414, 5.128, 18.05], [6.447, 9.229, 23.617], [8.198, 1.22, 21.844], [4.698, 6.467, 21.85], [2.96, 10.362, 19.901], [9.945, 0.103, 22.143], [4.657, 3.572, 19.492], [6.446, 6.786, 23.669], [9.948, 6.788, 23.668], [4.704, 9.192, 21.657], [4.695, 3.94, 21.661], [2.947, 0.103, 22.142], [9.919, 5.082, 19.993], [7.019, 4.638, 17.336], [1.197, 1.215, 21.859], [4.687, 8.998, 19.62], [4.699, 7.937, 23.242], [10.09, 10.241, 20.002], [2.948, 9.23, 23.611], [8.198, 2.687, 23.238], [6.478, 1.026, 18.303], [6.505, 2.583, 19.675], [8.198, 3.945, 21.656], [6.452, 1.536, 23.667], [8.197, 7.937, 23.243], [9.946, 3.98, 23.613], [6.45, 0.1, 22.141], [2.939, 5.054, 20.083], [6.496, 10.412, 15.947], [10.166, 6.29, 18.141], [8.274, 8.643, 19.596], [1.507, 7.669, 17.768], [1.198, 2.688, 23.246], [9.186, 9.948, 13.825], [2.949, 5.35, 22.147], [9.943, 9.23, 23.614], [6.389, 7.834, 19.795], [1.279, 10.138, 17.849], [2.668, 10.165, 14.252], [1.661, 8.922, 16.706], [0.738, 9.089, 15.345], [7.79, 0.917, 14.677], [10.241, 6.686, 13.933], [3.174, 8.84, 15.868], [0.103, 7.709, 15.134], [5.785, 7.168, 15.563], [9.953, 6.831, 16.207], [6.646, 1.075, 13.115], [10.403, 10.408, 14.884], [4.544, 5.056, 18.107], [9.93, 2.433, 19.809], [10.148, 7.75, 19.612], [0.896, 2.257, 17.698], [2.972, 0.872, 15.913], [9.858, 2.997, 16.085], [8.198, 10.029, 18.204], [5.089, 8.94, 16.269], [9.456, 5.947, 15.056]]}, "structure_after_r2SCAN": {"cell_angstrom": [10.5, 10.5, 29.0], "elements": "O O O O O O O O O O Si O O Si O Si O Si Si Si O O Si O Si Si O O O O O O O O O Si Si Si Si O O O O Si Si Si Si O O O O O O Si O Si Si Si O Si Si O O O Si O O O O O O O O O Hf O O Hf O O O O Hf Hf O Hf Hf O O O O O O O Hf Hf Hf O O O Hf O O O O Hf O O O O O Hf Hf O O O O Hf O O O Hf Hf O O Hf Hf O O O Hf O Hf O O Hf Hf O Hf O Hf O O O Zr Be O Zr O O Be O O O Be O O O O O Zr O Zr Be", "tags": "11111101011001100110110011000111111010000000110010101101010001010100000021221212222211112112111112211221111222121222221121212211222221111121221111111111111111111111", "positions_angstrom": [[1.885, 5.938, 12.214], [3.27, 8.069, 12.977], [9.299, 10.049, 11.102], [0.957, 0.75, 10.501], [9.826, 3.285, 10.31], [8.301, 7.883, 12.018], [4.453, 9.65, 7.092], [9.591, 1.771, 13.767], [8.537, 1.467, 6.643], [9.9, 5.638, 11.397], [3.375, 6.546, 12.474], [7.376, 3.233, 5.33], [0.946, 4.693, 7.332], [5.714, 5.713, 13.974], [5.746, 0.111, 10.904], [6.876, 3.673, 9.253], [5.668, 2.308, 6.855], [7.539, 3.856, 15.319], [0.701, 2.395, 10.534], [7.638, 4.477, 6.371], [7.628, 4.64, 10.309], [6.969, 2.114, 9.719], [7.037, 1.801, 6.115], [3.736, 7.984, 9.151], [0.401, 6.521, 12.266], [10.314, 10.281, 9.867], [4.227, 7.091, 6.744], [0.634, 2.072, 6.923], [2.06, 8.692, 7.225], [1.213, 0.341, 13.736], [4.136, 5.622, 13.604], [4.136, 6.284, 11.04], [9.729, 3.808, 17.58], [1.127, 2.811, 14.792], [0.358, 8.122, 11.944], [10.15, 5.696, 7.356], [6.712, 7.798, 12.105], [1.544, 3.213, 7.661], [5.978, 0.838, 9.502], [6.539, 0.26, 5.738], [0.088, 8.867, 9.057], [5.784, 6.479, 8.72], [7.687, 3.846, 7.869], [4.573, 2.698, 7.981], [5.686, 0.033, 12.507], [4.898, 7.145, 9.911], [0.469, 8.68, 7.475], [9.09, 5.178, 6.23], [6.022, 8.009, 10.677], [5.279, 3.87, 8.896], [4.224, 0.267, 13.087], [10.352, 9.984, 6.7], [1.118, 2.632, 12.101], [0.687, 1.917, 13.501], [9.738, 0.863, 8.83], [9.481, 8.932, 12.249], [5.798, 6.813, 7.113], [9.253, 4.811, 10.186], [4.536, 1.378, 8.937], [9.944, 0.983, 7.23], [3.575, 8.362, 7.562], [6.177, 9.025, 13.053], [6.461, 5.6, 6.284], [5.239, 1.568, 17.791], [6.073, 9.755, 6.955], [6.438, 6.332, 12.67], [9.519, 5.755, 8.849], [6.605, 8.215, 6.803], [3.15, 3.108, 7.32], [6.627, 10.364, 8.37], [1.504, 2.949, 9.249], [10.481, 7.232, 6.958], [5.191, 0.553, 21.701], [6.379, 4.261, 14.267], [1.689, 7.274, 23.09], [1.686, 8.528, 21.507], [5.182, 7.037, 17.716], [6.938, 4.69, 21.99], [8.738, 1.497, 17.85], [1.691, 5.803, 21.703], [6.937, 3.315, 23.46], [8.685, 8.53, 21.508], [10.439, 4.692, 21.99], [5.191, 2.023, 23.092], [9.068, 4.23, 14.848], [1.573, 3.032, 19.336], [10.376, 0.277, 18.182], [10.029, 0.383, 15.94], [8.688, 5.806, 21.7], [8.645, 6.476, 18.105], [5.1, 9.586, 17.812], [1.692, 3.277, 21.51], [3.474, 7.129, 19.726], [6.793, 9.767, 19.814], [3.429, 5.675, 18.331], [1.782, 8.342, 19.415], [3.393, 0.547, 17.769], [3.441, 0.875, 23.518], [3.438, 3.316, 23.469], [3.313, 1.966, 19.314], [8.796, 2.988, 19.351], [10.434, 0.877, 23.518], [3.441, 6.127, 23.518], [7.054, 4.426, 19.748], [7.784, 2.264, 15.584], [6.767, 5.69, 18.216], [1.818, 4.515, 17.918], [6.938, 8.567, 23.466], [8.689, 0.558, 21.692], [5.189, 5.805, 21.699], [3.418, 9.722, 19.78], [10.436, -0.56, 21.991], [5.158, 2.948, 19.344], [6.938, 6.124, 23.517], [10.439, 6.126, 23.516], [5.195, 8.53, 21.505], [5.186, 3.278, 21.509], [3.438, -0.559, 21.99], [10.419, 4.434, 19.858], [7.265, 4.553, 16.71], [1.688, 0.553, 21.707], [5.154, 8.374, 19.462], [5.19, 7.274, 23.09], [10.553, 9.614, 19.847], [3.439, 8.568, 23.459], [8.689, 2.025, 23.086], [6.947, 0.405, 18.119], [6.976, 1.934, 19.534], [8.689, 3.282, 21.504], [6.943, 0.874, 23.515], [8.688, 7.275, 23.091], [10.437, 3.318, 23.462], [6.941, -0.562, 21.99], [3.375, 4.422, 19.919], [6.86, 9.991, 15.933], [10.58, 5.699, 18.027], [8.729, 8.071, 19.438], [1.955, 7.096, 17.615], [1.689, 2.026, 23.095], [9.397, 9.511, 13.774], [3.44, 4.688, 21.995], [10.434, 8.568, 23.463], [6.842, 7.222, 19.669], [1.723, 9.573, 17.722], [2.928, 9.77, 14.181], [2.056, 8.38, 16.576], [1.039, 8.658, 15.262], [8.033, 0.508, 14.567], [10.356, 6.496, 13.8], [3.514, 8.36, 15.75], [0.366, 7.305, 15.068], [6.035, 6.758, 15.17], [10.458, 6.222, 16.074], [6.802, 0.996, 13.149], [10.673, 9.971, 14.777], [5.014, 4.462, 18.019], [10.418, 1.794, 19.705], [10.61, 7.132, 19.499], [1.322, 1.718, 17.615], [3.356, 0.396, 15.812], [10.09, 2.51, 16.019], [8.685, 9.446, 18.032], [5.433, 8.417, 16.096], [9.869, 5.483, 14.874]]}, "run_times": ["melt and quench of 2 cells with the learned potential PET-MAD, 64 runs (164 atoms): 2,131 to 5,766 s each on 4 vCPUs (AMD EPYC, Intel Xeon).", "r²SCAN relaxation, 128 runs (164 atoms): 101 to 643 s each on 16 vCPUs (AMD EPYC, Intel Xeon).", "HSE06 single point, 4 runs (164 atoms): 531 to 794 s each on 16 vCPUs (AMD EPYC, Intel Xeon)."]}